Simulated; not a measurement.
{"series": "As on Ga in β-Ga₂O₃", "what_changes": "the dopant's concentration, and with it the shape of its ordered array", "about": "These values are gathered from the members' own records, and the series may have further members that aren't given here. A pair of members is compared in the methods that have both. The methods disagree on it if two put it in opposite orders, each by more than any stated margin, and it's otherwise too close to tell if one is within that margin. Signs are counted likewise. A percentage is null where the mean size is within the margin. Agreement between methods doesn't show that they're right.", "quantities": [{"quantity": "free electrons for each dopant, with holes negative", "methods_and_checks": ["Plane-wave PAW calculations in VASP 6.6.1 (our patched build) of ordered supercells with the undoped lattice, on r²SCAN's structures (with rVV10 in a layered host), with no spin–orbit coupling. Our own script unfolds their bands onto the host's."], "members": [{"member": "1.67% of the Ga sites (6.3×10²⁰ cm⁻³)", "note": "It takes the site Ga 4i, beside 6 O. Another site or form lies close, and the other methods might prefer it. In r²SCAN, TASK and LAK other states lie between the host's edges, so the cell's own gap is narrower.", "r²SCAN": 0.0, "TASK": 0.0, "LAK": 0.0}, {"member": "4.17% of the Ga sites (1.6×10²¹ cm⁻³)", "note": "It takes the site Ga 4i, beside 6 O. Another site or form lies close, and the other methods might prefer it. In HSE06, r²SCAN, TASK and LAK a band edge isn't well defined.", "HSE06": 0.0, "r²SCAN": 0.0, "TASK": 0.0, "LAK": 0.0}, {"member": "8.33% of the Ga sites (3.2×10²¹ cm⁻³)", "note": "It takes the site Ga 4i, beside 6 O. In HSE06, r²SCAN, TASK and LAK a band edge isn't well defined.", "HSE06": 0.0, "r²SCAN": 0.0, "TASK": 0.0, "LAK": 0.0}], "agreement": {"margin": 0.15, "all methods": {"on_each_member's_sign": {"agree": 0, "disagree": 0, "too_close_to_tell": 3}, "on_each_pair's_order": {"agree": 0, "disagree": 0, "too_close_to_tell": 3}}, "TASK against r²SCAN": {"on_each_member's_sign": {"agree": 0, "disagree": 0, "too_close_to_tell": 3}, "on_each_pair's_order": {"agree": 0, "disagree": 0, "too_close_to_tell": 3}, "mean_difference": 0.0, "mean_absolute_difference_as_percent_of_the_mean_size": null, "mean_absolute_difference_in_changes_between_members_as_percent_of_their_mean_size": null}, "LAK against r²SCAN": {"on_each_member's_sign": {"agree": 0, "disagree": 0, "too_close_to_tell": 3}, "on_each_pair's_order": {"agree": 0, "disagree": 0, "too_close_to_tell": 3}, "mean_difference": 0.0, "mean_absolute_difference_as_percent_of_the_mean_size": null, "mean_absolute_difference_in_changes_between_members_as_percent_of_their_mean_size": null}, "HSE06 against r²SCAN": {"on_each_member's_sign": {"agree": 0, "disagree": 0, "too_close_to_tell": 2}, "on_each_pair's_order": {"agree": 0, "disagree": 0, "too_close_to_tell": 1}, "mean_difference": 0.0, "mean_absolute_difference_as_percent_of_the_mean_size": null, "mean_absolute_difference_in_changes_between_members_as_percent_of_their_mean_size": null}}}, {"quantity": "the gap between the cell's own filled and empty bands, at the undoped lattice, in eV", "methods_and_checks": ["Plane-wave PAW calculations in VASP 6.6.1 (our patched build) of ordered supercells with the undoped lattice, on r²SCAN's structures (with rVV10 in a layered host), with no spin–orbit coupling. Our own script unfolds their bands onto the host's. It's over the k-points that were run, and counts the dopant's own bands. It's negative where they overlap, and isn't given where the carriers are clearly free or a band is partly filled. "], "members": [{"member": "1.67% of the Ga sites (6.3×10²⁰ cm⁻³)", "note": "It takes the site Ga 4i, beside 6 O. Another site or form lies close, and the other methods might prefer it. In r²SCAN, TASK and LAK other states lie between the host's edges, so the cell's own gap is narrower.", "r²SCAN": 1.585, "TASK": 2.393, "LAK": 1.729}, {"member": "4.17% of the Ga sites (1.6×10²¹ cm⁻³)", "note": "It takes the site Ga 4i, beside 6 O. Another site or form lies close, and the other methods might prefer it. In HSE06, r²SCAN, TASK and LAK a band edge isn't well defined.", "HSE06": 2.476, "r²SCAN": 1.607, "TASK": 2.373, "LAK": 1.744}, {"member": "8.33% of the Ga sites (3.2×10²¹ cm⁻³)", "note": "It takes the site Ga 4i, beside 6 O. In HSE06, r²SCAN, TASK and LAK a band edge isn't well defined.", "HSE06": 2.665, "r²SCAN": 1.777, "TASK": 2.541, "LAK": 1.92}], "agreement": {"margin": 0.01, "all methods": {"on_each_member's_sign": {"agree": 3, "disagree": 0}, "on_each_pair's_order": {"agree": 2, "disagree": 1}}, "TASK against r²SCAN": {"on_each_member's_sign": {"agree": 3, "disagree": 0}, "on_each_pair's_order": {"agree": 2, "disagree": 1}, "mean_difference": 0.779, "mean_absolute_difference_as_percent_of_the_mean_size": 47.1, "mean_absolute_difference_in_changes_between_members_as_percent_of_their_mean_size": 22.9}, "LAK against r²SCAN": {"on_each_member's_sign": {"agree": 3, "disagree": 0}, "on_each_pair's_order": {"agree": 3, "disagree": 0}, "mean_difference": 0.141, "mean_absolute_difference_as_percent_of_the_mean_size": 8.5, "mean_absolute_difference_in_changes_between_members_as_percent_of_their_mean_size": 3.6}, "HSE06 against r²SCAN": {"on_each_member's_sign": {"agree": 2, "disagree": 0}, "on_each_pair's_order": {"agree": 1, "disagree": 0}, "mean_difference": 0.879, "mean_absolute_difference_as_percent_of_the_mean_size": 51.9, "mean_absolute_difference_in_changes_between_members_as_percent_of_their_mean_size": 11.2}}}, {"quantity": "the lattice's mean linear strain over the dopants' density, in Å³", "methods_and_checks": ["r²SCAN in VASP 6.6.1 (our patched build): the stress of an ordered supercell, relaxed at the undoped lattice, over the host's stiffness. Against measured lattices, for 17 dopants in Si, Ge, diamond, GaAs, GaSb and two oxides, the median error in the strain over the dopants' density was 0.25 Å³, or 9%, with every sign right, which passed our check. In those oxides, Nb's in SrTiO₃ was 1% too large, and Sn's in In₂O₃ 37% too small. It has no layered host."], "members": [{"member": "1.67% of the Ga sites (6.3×10²⁰ cm⁻³)", "note": "It takes the site Ga 4i, beside 6 O. Another site or form lies close, and the other methods might prefer it. In r²SCAN, TASK and LAK other states lie between the host's edges, so the cell's own gap is narrower.", "r²SCAN": 2.92}, {"member": "4.17% of the Ga sites (1.6×10²¹ cm⁻³)", "note": "It takes the site Ga 4i, beside 6 O. Another site or form lies close, and the other methods might prefer it. In HSE06, r²SCAN, TASK and LAK a band edge isn't well defined.", "r²SCAN": 2.92}, {"member": "8.33% of the Ga sites (3.2×10²¹ cm⁻³)", "note": "It takes the site Ga 4i, beside 6 O. In HSE06, r²SCAN, TASK and LAK a band edge isn't well defined.", "r²SCAN": 2.94}]}]}